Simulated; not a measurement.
{"formula": "Ba6Au2S", "space_group": "Pnnm", "property": "electric field gradients and quadrupole couplings", "method": {"name": "r²SCAN", "program": "dft", "known_error": "In our tests on 74 crystals, 83 quadrupole couplings of various elements lay typically 10% from the measured ones, and within 25% four times in five, though small ones can be far off."}, "notes": ["The gradients are for atoms at rest. Vzz is the tensor's principal value of largest size. A coupling is the size of eQVzz/h, for the isotope's tabulated quadrupole moment Q (Stone, IAEA, INDC(NDS)-0833, 2021). A site's number counts its element's sites in the structure's order. The gradients are calculated with harder PAW data than usual, which can change the gradients at elements other than Au by about a tenth.", "Spin–orbit coupling is left out, which can move the gradients at and beside Au. In our tests it moved some heavy elements' by next to nothing, and Bi's in Bi₂Se₃ by over half."], "caution": "Some of these results are doubtful; see the notes after them.", "values": {"sites": {"Ba1": {"Vzz_1e21_V_per_m2": -4.17, "asymmetry": 0.24, "isotope": "137Ba", "quadrupole_coupling_size_MHz": 23.8, "highest_NQR_line_MHz": 12.0}, "Ba2": {"Vzz_1e21_V_per_m2": -9.08, "asymmetry": 0.87, "isotope": "137Ba", "quadrupole_coupling_size_MHz": 51.8, "highest_NQR_line_MHz": 29.0}, "S": {"Vzz_1e21_V_per_m2": -0.17, "asymmetry": 0.18, "isotope": "33S", "quadrupole_coupling_size_MHz": 0.292, "highest_NQR_line_MHz": 0.147}}}, "structure": {"cell": {"a": 7.647, "b": 8.124, "c": 13.908}, "sites": [["Ba", "4g", 0.2279, 0.1704, 0], ["Ba", "8h", 0.2404, 0.6626, 0.162], ["Au", "4e", 0, 0, 0.1739], ["S", "2c", 0, 0.5, 0]], "relaxed_in": "r²SCAN", "starting_structure": "a calculated one from the Alexandria database"}, "ground_state": {"method": "r²SCAN", "program": "dft", "energy_above_hull_meV_per_atom": 50, "magnetic_order": "none"}, "notes_on_the_results": {"notes": ["At Au, a coarser mesh of k-points changes the gradient by 11%.", "By Löwdin's projections, Au's d orbitals hold 9.69 electrons, and dxy + dx²−y² − (dxz + dyz)/2 − dz² is 0.00, with z along the axis of Vzz. These counts move charge from anions to cations, so they compare only between sites with like neighbours, and to about 0.03 electron. A positive imbalance makes Vzz more positive, but uneven p orbitals, which aren't counted, often outweigh it.", "At Ba1, Ba2 and S, a coarser mesh of k-points may change the gradient by up to a quarter, or by 0.04 × 10²¹ V/m² where it is small.", "Where the asymmetry is near 1, Vzz's sign and axis say little."]}, "run_times": {"this_property": ["r²SCAN single point with electric field gradients, 2 runs (18 atoms, 800 eV cutoff): 56 s (108 k-points) and 2.0 min (216 k-points) on 16 vCPUs (Intel Xeon).", "r²SCAN single point (18 atoms, 108 k-points): 30 s on 16 vCPUs (Intel Xeon).", "Together these used 54 vCPU-minutes."]}}